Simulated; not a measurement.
{"formula": "K2Ag2GeSe4", "space_group": "Fddd", "property": "band gap under pressure", "method": {"name": "r²SCAN+rVV10, from cells of slightly less and more volume with the shape and atoms relaxed, at 0 K", "program": "dft", "known_error": "In our tests of r²SCAN on nine mostly stiff crystals without moments, the gap's dE/d ln V was on average 1.0 eV from the measured one and its dE/dP 7 meV per GPa, though a soft crystal's error per GPa can be many times that."}, "notes": ["The remaining notes are on the crystal's structure and ground state.", "r²SCAN+rVV10 puts Cu's and Ag's filled d levels too high, so such a compound's gap is typically 0.6 to 1.1 eV too narrow, and can close."], "caution": "Some of these results are doubtful; see the notes after them.", "values": {"gap_slope_with_pressure_meV_per_GPa": -18.5, "gap_slope_with_log_volume_eV": 0.5, "least_direct_gap_slope_with_log_volume_eV": -0.13, "hydrostatic_bulk_modulus_GPa": 26.9}, "structure": {"origin_choice": 2, "cell": {"a": 6.613, "b": 13.646, "c": 21.678}, "sites": [["K", "16g", 0.125, 0.125, 0.3111], ["Ag", "16g", 0.125, 0.125, 0.552], ["Ge", "8a", 0.125, 0.125, 0.125], ["Se", "32h", 0.07, 0.267, 0.4371]], "relaxed_in": "r²SCAN+rVV10", "starting_structure": "a calculated one from the Materials Project"}, "ground_state": {"method": "r²SCAN+rVV10", "program": "dft", "energy_above_hull_meV_per_atom": 0, "band_gap_eV": 1.49, "magnetic_order": "none"}, "notes_on_the_results": {"notes": ["With 2% less and more volume (steps of 0.02 in ln V), and the shape and atoms relaxed, the pressure changes by +0.58 and −0.50 GPa, which is a bulk modulus of 26.9 GPa. Each 1% of volume changes a by 0.22%, b by 0.49% and c by 0.28%.", "The r²SCAN+rVV10 gap changes by −8 meV when squeezed and by +11 meV when stretched, so dE/d ln V is 0.50 eV and dE/dP is −18.5 meV per GPa.", "The least direct gap changes by +4 meV when squeezed and by −2 meV when stretched, so its dE/d ln V is −0.13 eV and its dE/dP is 5.0 meV per GPa.", "A slope of under 1 eV in the volume is within the method's error, so even its sign is unsure."]}, "run_times": {"this_property": ["r²SCAN+rVV10 relaxation in a fixed cell, 6 runs (18 atoms, 81 k-points): from 19 s (3 steps) to 29 s (4 steps) on 16 vCPUs (AMD EPYC), summing to 2.3 min.", "r²SCAN+rVV10 single point with band energies, 3 runs (18 atoms, 24 k-points, bands at 24 k-points): 11 to 15 s each on 16 vCPUs (AMD EPYC), summing to 37 s.", "Together these used 47 vCPU-minutes."]}}